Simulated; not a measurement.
{"material": "amorphous HfO₂", "defect": "C in place of Hf", "method": "These results are calculated by density functional theory, in the hybrid HSE06 unless a key names another functional. The film is modelled by 6 periodic cells, with no surface, which were chosen from 12 for a low energy and a wide gap. First the learned potential PET-MAD-S 1.6 quenched them from the melt at about 70 K/ps, with springs to keep hot anions from pairing. r²SCAN then aged each by keeping whichever of over 100 local disturbances lowered it, and r²SCAN+rVV10 relaxed it to zero stress. Plain r²SCAN then relaxed its atoms once more. Each site is a random Hf atom of a cell. The film only relaxes about the defect, and isn't melted or annealed with it, so an impurity that was there during growth may be bonded otherwise. Our plane-wave PAW DFT code relaxed each charge at fixed volume and spin, first in r²SCAN (500 eV) from distorted starts and from the neighbouring charges' structures, and then in HSE06 (450 eV) from the best of those, at Γ. Spin–orbit coupling and zero-point motion are left out. Charged cells have Kumagai and Oba's correction, and vertical levels that of Gake et al., both in our own code, with the film's dielectric constants from perturbation theory in r²SCAN, at Γ in one to three of its cells.", "known_error": "In our tests, mostly on vacancies, H and main-group guests in oxides and nitrides, a site's thermodynamic level in HSE06 moved by 0.05 eV in VASP at the same structures (root mean square), by 0.2 in a cell four times as large, and by 0.2 with 60% more starts, which moved a mean of six sites by 0.1. Most hardly moved, and a few by 1 eV or more. Those starts moved HSE06's vertical levels by 0.4 eV, and formation energies in both HSE06 and r²SCAN by 0.2, apart from two sites in Si₃N₄. Where we compared them, HSE06's gaps of such cells lay from about 1.5 eV under measured ones (SiO₂ and AlN) to about 1 over (Nb₂O₅), so whether a level near an edge is in a real film's gap isn't settled.", "check_against_measurements": "In HSE06, eleven vertical levels in amorphous oxides were 0.9 eV from measured absorption, photoemission and detrapping energies (root mean square), which misses our bar of 0.6, though an absorption also has the attraction that these leave out. The error in a change was 1.2 eV, against 2.1 for predicting none. HSE06's thermodynamic levels in two silicate glasses failed against redox potentials in melts: under 80% of pairs were in order, and changes were worse than predicting none. A melt compensates each charge and these cells don't, and the errors follow the defect's charge, by about 1 eV for each unit.", "definitions": "A level is the Fermi level at which two relaxed charges are equal in energy, whatever barrier lies between them. A vertical level keeps the atoms of its first charge, and has no attraction between electron and hole. Each method's edges are its own highest filled and lowest empty levels of the same cell with nothing added. They can be tail states, and they and the film's own traps can lie on the miscoordinated atoms that a fast quench leaves. U is the level at which a charge gains an electron less that at which it loses one. It is given only at sites where every carrier is on or beside the defect, and the spin on the C changes in both steps with no bond between anions made or broken, so its mean needn't be the difference of the mean levels. A carrier counts as spread if under about half of it lies in a sphere of 15 atoms' volume. So small a cell can't hold a shallow, hydrogen-like state. A state with no unpaired electron is spin-restricted. Each method has its own state of each charge, which is the lowest that it found, except that one with a spread carrier has to be 0.7 eV lower to count, and one with a carrier trapped elsewhere 0.5 eV. Charges that weren't tried can be lower, as the film itself can trap further carriers. A bond is any contact within 0.45 Å of the covalent radii's sum that no third atom bridges at over 80°. Formation energies have the Fermi level at the method's own valence edge, and exchange atoms with graphite and hcp Hf. They leave out what the glass itself gained, where undoing the defect shows a gain. If the C held all the change, its formal valence would be the charge plus 4. An atom's spin or share is that in its Voronoi cell.", "charges_tried": ["+1", "0", "−1", "−2"], "site": "1 of 6", "place_angstrom": [2.98, 2.38, 4.25], "bonds_of_the_Hf_that_was_there_in_r2scan": "O at 2.08, O at 2.16, O at 2.17, O at 2.19, O at 2.22, O at 2.24, O at 2.26, O at 2.29 Å", "the_host_cells_atoms_by_number_of_bonds_in_r2scan": {"Hf": {"6": 14, "7": 14, "8": 8}, "O": {"2": 1, "3": 41, "4": 29, "5": 1}}, "structure_before_relaxing_made_from_the_r2scan_host": {"lattice_angstrom": [[10.566, 0.143, -0.157], [0.142, 10.863, -0.103], [-0.16, -0.101, 11.085]], "positions_angstrom": {"Hf1": [2.83, 9.88, 4.2], "Hf2": [1.1, 7.46, 5.82], "Hf3": [1.39, 3.92, 6.67], "Hf4": [3.85, 0.9, 6.82], "Hf5": [7.63, 8.93, 0.02], "Hf6": [0.51, 0.97, 2.54], "Hf7": [5.43, 5.91, 0.82], "Hf8": [6.88, 2.79, 9.57], "Hf9": [0.2, 3.37, 9.79], "Hf10": [7.76, 5.95, 9.0], "Hf11": [4.7, 8.28, 9.58], "Hf12": [6.27, 1.46, 5.02], "Hf13": [2.4, 4.17, 1.29], "Hf14": [4.3, 10.54, 1.34], "Hf15": [9.91, 8.02, 3.05], "Hf16": [9.15, 10.54, 5.29], "Hf17": [3.37, 2.3, 9.87], "Hf18": [4.66, 7.24, 6.59], "Hf19": [7.89, 0.35, 2.36], "Hf20": [9.37, 0.56, 10.02], "Hf21": [6.86, 10.21, 8.13], "Hf22": [10.09, 8.23, 8.78], "Hf23": [8.76, 3.55, 6.16], "Hf24": [6.33, 8.5, 3.11], "Hf25": [0.06, 4.59, 3.46], "Hf26": [1.3, 10.69, 7.79], "Hf27": [5.25, 2.62, 1.64], "Hf28": [8.43, 3.65, 1.19], "Hf29": [0.07, 6.25, 0.44], "Hf30": [7.87, 7.48, 5.91], "Hf31": [2.57, 5.91, 9.0], "Hf32": [5.49, 4.24, 6.86], "Hf33": [1.37, 9.25, 11.39], "Hf34": [6.95, 5.21, 3.91], "Hf35": [3.57, 5.76, 3.68], "O36": [3.37, 9.23, 10.92], "O37": [9.57, 8.49, 5.09], "O38": [4.22, 0.54, 4.81], "O39": [8.63, 4.25, 3.15], "O40": [2.27, 2.12, 6.36], "O41": [9.65, 5.28, 9.69], "O42": [1.65, 5.54, 2.61], "O43": [7.63, 1.1, 8.89], "O44": [7.4, 4.0, 7.93], "O45": [3.64, 5.94, 1.58], "O46": [0.39, 12.24, 8.94], "O47": [6.81, 3.52, 5.24], "O48": [5.11, 5.43, 5.17], "O49": [10.19, 3.73, 7.6], "O50": [8.99, 2.66, 10.37], "O51": [10.46, 3.65, 5.08], "O52": [4.62, 2.68, 5.79], "O53": [3.1, 7.26, 5.18], "O54": [4.35, 1.15, 11.2], "O55": [5.33, 8.9, 7.7], "O56": [0.48, 11.11, 0.58], "O57": [2.15, -0.59, 2.12], "O58": [1.9, 2.61, -0.04], "O59": [2.14, 3.74, 8.69], "O60": [1.23, 8.68, 4.12], "O61": [7.28, 10.46, 4.15], "O62": [7.04, 4.73, 10.56], "O63": [3.84, 1.41, 2.5], "O64": [6.16, 7.8, 1.01], "O65": [2.97, 0.69, 8.67], "O66": [1.38, 2.88, 2.81], "O67": [6.01, 9.84, 10.01], "O68": [10.43, 4.32, 0.96], "O69": [8.49, 10.78, 0.35], "O70": [8.93, 7.05, 7.67], "O71": [0.64, 8.7, 7.35], "O72": [0.51, 8.13, 1.46], "O73": [8.61, 9.6, 9.19], "O74": [5.5, 6.5, 3.01], "O75": [8.98, 7.48, 10.52], "O76": [10.68, 6.4, 4.44], "O77": [6.57, 1.85, 3.04], "O78": [4.28, 3.85, 0.23], "O79": [2.4, 4.37, 4.91], "O80": [1.57, 5.08, 10.73], "O81": [3.95, 5.31, 7.51], "O82": [3.97, 3.81, 2.96], "O83": [7.83, 7.12, 3.82], "O84": [8.25, 5.44, 5.61], "O85": [5.99, 8.08, 5.23], "O86": [9.84, 10.76, 3.3], "O87": [0.06, 11.17, 6.43], "O88": [6.11, -0.6, 1.78], "O89": [9.62, 6.34, 2.04], "O90": [6.39, 6.3, 7.3], "O91": [4.21, 6.37, 10.19], "O92": [3.28, 7.69, 8.19], "O93": [6.61, 7.43, 9.67], "O94": [6.91, 2.36, 0.45], "O95": [5.85, 0.65, 6.95], "O96": [9.22, 1.97, 2.02], "O97": [1.09, 7.4, 10.07], "O98": [8.2, 1.56, 5.74], "O99": [6.47, 4.42, 1.95], "O100": [8.0, 9.49, 6.66], "O101": [0.52, 9.84, 9.56], "O102": [8.29, 8.94, 2.13], "O103": [1.32, 5.94, 7.26], "O104": [1.69, 0.76, 4.18], "O105": [2.78, 10.13, 6.31], "O106": [4.37, 9.18, 3.05], "O107": [5.03, 2.86, 8.65], "C108": [2.98, 2.38, 4.25]}}, "gap_in_hse06_ev": 5.63, "gap_in_r2scan_ev": 4.49, "levels": [{"charges": "+1/0", "above_valence_edge_in_hse06_ev": 0.88, "below_conduction_edge_in_hse06_ev": 4.76, "above_valence_edge_in_r2scan_ev": 0.26, "notes_on_hse06": ["Here a carrier lies mainly on the film's atoms beyond the defect's first neighbours at charge +1, in a trap that the film has anyway or that the defect made."]}, {"charges": "0/−1", "above_valence_edge_in_hse06_ev": 3.99, "below_conduction_edge_in_hse06_ev": 1.65, "above_valence_edge_in_r2scan_ev": 3.11}, {"charges": "−1/−2", "above_valence_edge_in_hse06_ev": 3.7, "below_conduction_edge_in_hse06_ev": 1.94, "above_valence_edge_in_r2scan_ev": 2.88}, {"charges": "0/−2", "above_valence_edge_in_hse06_ev": 3.84, "below_conduction_edge_in_hse06_ev": 1.79, "above_valence_edge_in_r2scan_ev": 2.99}], "vertical_levels": [{"from_charge": "0", "to_charge": "−1", "above_valence_edge_in_hse06_ev": 5.44, "below_conduction_edge_in_hse06_ev": 0.2}, {"from_charge": "−1", "to_charge": "0", "above_valence_edge_in_hse06_ev": 1.75, "below_conduction_edge_in_hse06_ev": 3.88}, {"from_charge": "−1", "to_charge": "−2", "above_valence_edge_in_hse06_ev": 5.79, "below_conduction_edge_in_hse06_ev": -0.15, "notes_on_hse06": ["Here it lies within the conduction band."]}, {"from_charge": "−2", "to_charge": "−1", "above_valence_edge_in_hse06_ev": 1.79, "below_conduction_edge_in_hse06_ev": 3.84}], "u_by_charge_in_hse06_ev": {"−1": -0.29}, "states_in_hse06": [{"charge": "+1", "unpaired_electrons": 1, "carriers": "some trapped elsewhere in the film", "lowest_of_the_charges_tried_at_fermi_levels": "below 0.88 eV", "formation_energy_in_r2scan_ev": 9.14, "correction_included_in_hse06_ev": -0.24, "bonds_of_the_added_C": "O at 1.27, O at 1.27, O at 1.27 Å", "atoms_with_most_spin": [{"atom": "O41", "spin": 0.6, "from_the_added_atom_angstrom": 7.9, "bonds": "Hf at 2.10, Hf at 2.18, Hf at 2.48 Å"}, {"atom": "O49", "spin": 0.32, "from_the_added_atom_angstrom": 6.1, "bonds": "Hf at 2.09, Hf at 2.14, Hf at 2.19 Å"}], "other_minima": [{"uncorrected_energy_over_this_in_hse06_ev": 0.11, "unpaired_electrons": 1}], "unpaired_electrons_tried_in_either_method": [1], "starts": {"HSE06": 3, "r²SCAN": 13}, "largest_force_ev_per_angstrom": 0.036, "relaxed_positions_of_atoms_that_moved_over_0.15_angstrom": {"Hf1": [2.81, 9.48, 4.22], "Hf2": [1.31, 7.1, 5.85], "Hf3": [1.51, 3.92, 6.79], "Hf6": [0.51, 1.11, 2.41], "Hf14": [4.34, 10.38, 1.24], "Hf16": [9.17, 10.71, 5.25], "Hf18": [4.8, 7.25, 6.52], "Hf22": [10.2, 8.13, 8.61], "Hf25": [0.06, 4.66, 3.68], "Hf30": [8.14, 7.6, 5.74], "Hf32": [5.37, 4.2, 6.94], "O37": [9.37, 8.8, 4.76], "O38": [4.22, 0.65, 4.59], "O40": [2.15, 2.06, 6.71], "O41": [9.72, 5.22, 9.31], "O45": [3.56, 6.07, 1.62], "O51": [10.49, 3.74, 5.26], "O52": [4.69, 2.58, 5.95], "O53": [3.27, 7.55, 5.09], "O54": [4.25, 1.15, 11.39], "O58": [1.88, 2.58, 0.12], "O59": [2.08, 3.68, 8.89], "O60": [1.18, 8.48, 4.09], "O61": [7.33, 10.62, 4.12], "O63": [3.71, 1.39, 2.59], "O66": [1.07, 3.03, 2.73], "O68": [10.22, 4.41, 0.57], "O70": [8.77, 7.1, 7.63], "O71": [0.69, 8.61, 7.16], "O75": [8.97, 7.26, 10.44], "O76": [10.35, 6.56, 4.64], "O79": [2.06, 5.17, 5.17], "O81": [3.59, 4.96, 7.44], "O83": [7.87, 7.07, 3.67], "O84": [8.12, 5.51, 5.66], "O85": [6.2, 8.06, 5.25], "O86": [9.95, 11.0, 3.28], "O90": [6.07, 6.1, 7.58], "O92": [3.37, 7.52, 8.09], "O95": [5.8, 0.46, 6.8], "O98": [8.21, 1.7, 5.83], "O100": [8.17, 9.56, 6.67], "O103": [1.11, 5.99, 7.57], "O104": [2.12, 0.86, 4.03], "O105": [2.85, 10.18, 6.18], "C108": [3.34, 1.05, 3.76]}}, {"charge": "0", "unpaired_electrons": 0, "lowest_of_the_charges_tried_at_fermi_levels": "above 0.88 eV and below 3.84 eV", "formation_energy_in_r2scan_ev": 9.39, "bonds_of_the_added_C": "O at 1.27, O at 1.27, O at 1.27 Å", "unpaired_electrons_tried_in_either_method": [0], "starts": {"HSE06": 1, "r²SCAN": 14}, "largest_force_ev_per_angstrom": 0.027, "relaxed_positions_of_atoms_that_moved_over_0.15_angstrom": {"Hf1": [2.79, 9.45, 4.27], "Hf2": [1.26, 7.06, 5.81], "Hf14": [4.32, 10.4, 1.27], "Hf22": [10.2, 8.2, 8.62], "O37": [9.36, 8.63, 4.89], "O38": [4.26, 0.69, 4.62], "O40": [2.13, 2.02, 6.66], "O52": [4.72, 2.64, 6.01], "O53": [3.22, 7.54, 5.13], "O54": [4.24, 1.16, 11.4], "O60": [1.14, 8.5, 4.11], "O63": [3.72, 1.36, 2.61], "O66": [1.17, 2.91, 2.73], "O68": [10.38, 4.33, 0.81], "O71": [0.73, 8.6, 7.18], "O76": [10.46, 6.43, 4.46], "O79": [2.17, 5.13, 5.22], "O86": [9.92, 10.92, 3.3], "O95": [5.8, 0.48, 6.82], "O103": [1.17, 5.93, 7.51], "O104": [2.15, 0.81, 4.07], "O105": [2.88, 10.19, 6.21], "C108": [3.36, 1.03, 3.78]}}, {"charge": "−1", "unpaired_electrons": 1, "carriers": "on or beside the defect", "formation_energy_in_r2scan_ev": 12.5, "correction_included_in_hse06_ev": 0.36, "bonds_of_the_added_C": "O at 1.35, O at 1.36, O at 1.37 Å", "atoms_with_most_spin": [{"atom": "C108", "spin": 0.65}], "other_minima": [{"uncorrected_energy_over_this_in_hse06_ev": 0.25, "unpaired_electrons": 1}], "unpaired_electrons_tried_in_either_method": [1], "starts": {"HSE06": 3, "r²SCAN": 19}, "largest_force_ev_per_angstrom": 0.032, "relaxed_positions_of_atoms_that_moved_over_0.15_angstrom": {"Hf1": [2.81, 9.55, 4.22], "Hf2": [1.29, 7.11, 5.81], "Hf22": [10.2, 8.21, 8.63], "O37": [9.36, 8.63, 4.9], "O38": [4.24, 0.56, 4.64], "O40": [2.07, 2.01, 6.7], "O45": [3.55, 6.06, 1.61], "O52": [4.68, 2.65, 6.0], "O53": [3.24, 7.54, 5.13], "O54": [4.25, 1.17, 11.36], "O60": [1.16, 8.53, 4.12], "O63": [3.76, 1.32, 2.59], "O66": [1.16, 2.93, 2.72], "O68": [10.36, 4.34, 0.8], "O71": [0.72, 8.6, 7.19], "O76": [10.48, 6.45, 4.47], "O79": [2.16, 5.13, 5.21], "O86": [9.91, 10.92, 3.33], "O95": [5.78, 0.51, 6.86], "O103": [1.18, 5.94, 7.51], "O104": [2.09, 0.77, 4.05], "C108": [3.34, 1.25, 3.87]}}, {"charge": "−2", "unpaired_electrons": 0, "carriers": "on or beside the defect", "lowest_of_the_charges_tried_at_fermi_levels": "above 3.84 eV", "formation_energy_in_r2scan_ev": 15.38, "correction_included_in_hse06_ev": 0.9, "bonds_of_the_added_C": "O at 1.35, O at 1.38, O at 1.39, Hf at 2.21 Å", "other_minima": [{"uncorrected_energy_over_this_in_hse06_ev": 0.14, "unpaired_electrons": 0}], "unpaired_electrons_tried_in_either_method": [0, 2], "starts": {"HSE06": 2, "r²SCAN": 25}, "largest_force_ev_per_angstrom": 0.014, "relaxed_positions_of_atoms_that_moved_over_0.15_angstrom": {"Hf1": [2.82, 9.52, 4.15], "Hf2": [1.27, 7.1, 5.78], "Hf4": [3.76, 0.99, 6.69], "Hf14": [4.21, 10.44, 1.54], "Hf22": [10.2, 8.21, 8.61], "O37": [9.35, 8.6, 4.91], "O38": [4.36, 0.6, 4.65], "O40": [2.04, 2.0, 6.72], "O52": [4.65, 2.7, 6.01], "O53": [3.22, 7.51, 5.16], "O54": [4.27, 1.16, 11.35], "O57": [1.98, -0.74, 2.13], "O60": [1.14, 8.47, 4.09], "O65": [3.13, 0.66, 8.65], "O66": [1.17, 2.91, 2.72], "O68": [10.37, 4.32, 0.8], "O71": [0.71, 8.6, 7.17], "O76": [10.46, 6.42, 4.46], "O79": [2.16, 5.1, 5.2], "O86": [9.9, 10.89, 3.34], "O88": [6.04, -0.61, 1.91], "O103": [1.19, 5.94, 7.5], "O104": [2.15, 0.77, 4.09], "O106": [4.32, 8.82, 2.95], "O107": [5.07, 2.94, 8.79], "C108": [3.44, 0.63, 3.62]}}]}